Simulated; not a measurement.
{"formula": "BaNiBiAs", "space_group": "P4/nmm", "property": "Bader charges", "method": {"name": "r²SCAN+rVV10, with Bader's analysis of the density", "program": "our DFT code", "known_error": "In our tests on over 100 crystals, our DFT code's and VASP's mean charges of an element differed by 0.01 e in the median, and by about 0.3 e at most, in perchlorates, where our DFT code's match a calculation with all the electrons."}, "notes": ["A Bader charge is not an oxidation state: in a salt it's usually smaller, and in an alloy it also counts how the atoms share the space.", "Our own script averages the atoms' charges, and gives any maximum of the density on a bond between two like atoms of a non-metal or metalloid to those atoms.", "Electrons between the atoms, as in an electride, count as an atom's unless the density has a maximum there.", "The values leave out spin–orbit coupling."], "values": {"mean_charges_e": {"Ba": 1.27, "Ni": 0.01, "Bi": -0.48, "As": -0.8}, "mean_basin_volumes_Å3": {"Ba": 28.2, "Ni": 14.1, "Bi": 37.5, "As": 26.8}}, "structure": {"origin_choice": 2, "cell": {"a": 4.344, "c": 11.298}, "sites": [["Ba", "2c", 0.25, 0.25, 0.2321], ["Ni", "2a", 0.75, 0.25, 0], ["Bi", "2b", 0.75, 0.25, 0.5], ["As", "2c", 0.25, 0.25, 0.9093]], "relaxed_in": "r²SCAN+rVV10", "starting_structure": "a calculated one from the Alexandria database"}, "ground_state": {"method": "r²SCAN+rVV10", "program": "our DFT code", "energy_above_hull_meV_per_atom": 83, "magnetic_order": "none"}, "run_times": {"this_property": ["Our DFT code, r²SCAN+rVV10 single point with Bader charges (8 atoms, 384 k-points): 25 s on 4 vCPUs (AMD EPYC)."]}}